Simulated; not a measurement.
{"material": "amorphous SiO₂/largely crystalline HfO₂ with an oxide layer of 50% U and 50% Zr", "family": "dipole layers between amorphous silica and largely crystalline hafnia", "design": {"dopant": "U", "codopant": "Zr", "share": 50}, "added_cations_1e14_per_cm2": {"U": 3.63, "Zr": 3.63}, "method": "Learned potentials made this structure. NEP89 quenched the two films, and PET-MAD relaxed them, and then, with every mass set to 25 u, melted the middle of the stack at 5000 K, held it at 3200 K for 4.5 ps, cooled it to 1400 K in 9 ps and then to 100 K, and relaxed it. r²SCAN at 500 eV (PAW, Γ point, dipole correction) then relaxed it for up to 12 steps, towards 0.12 eV/Å. Atoms tagged 0 stayed where the potentials put them, and those tagged 2 moved as one body. The undoped stacks' and crystalline oxides' values were calculated beforehand in the DFT code, with the same PAW files. A threshold shift is the vacuum step of a blank, which is the same stack with a layer of HfO₂, less this stack's.", "check_against_measurements": "This method missed its check: for six elements, differences between mean shifts were 0.32 V off, where 0.25 was allowed and predicting no change gives 0.44. That supports a large change's direction, and not its size. The other quantities are unchecked. No measured shift was compared for U. No measured shift was compared for Zr.", "limits": "There is no silicon channel, gate metal or fixed charge, and the layer was put at the interface by hand. The potentials have no explicit long-range electrostatics. PET-MAD's energies favour large dipoles more than r²SCAN's do, so it probably exaggerates differences between layers. The slab's free faces can set its gap. The melt's height is fixed by an assumed volume for each oxide, which the added thickness mostly repeats.", "note": "This is one small glass. Its step scatters from glass to glass by 0.6 to 1.2 V, depending on the layer, so only the mean of many is a prediction. A state's shares are as the DFT code divides it among the atoms, and another division would give other shares.", "zero_of_the_shifts": "The blank only adds HfO₂ to HfO₂, which should shift nothing, yet its vacuum step lies 0.26 ± 0.05 V from that of the stack with no layer, for an unknown cause. So the zero of these shifts is unsure by about that much, and those from the blank were mostly more negative than the measured ones. This layer's mean shift is negative from the blank and positive from the stack with no layer, so the calculation doesn't show which way it moves a threshold.", "threshold_shift_of_all_cells_V": {"mean": -0.184, "standard_error": 0.067, "cells": 123, "mean_from_the_stack_with_no_layer": 0.084}, "r2SCAN": {"vacuum_step_hafnia_less_silica_eV": -1.888, "slab_gap_eV": 1.727, "highest_filled_state_shares": {"O": 0.73, "Si": 0.0, "Hf": 0.02, "U": 0.25, "Zr": 0.0}, "lowest_empty_state_shares": {"O": 0.1, "Si": 0.0, "Hf": 0.0, "U": 0.9, "Zr": 0.0}, "threshold_shift_V": 0.598, "largest_force_left_eV_per_angstrom": 0.096, "dopants": {"U": {"effective_coordination_number": 4.49, "oxygen_bond_angstrom": 2.013, "share_of_its_oxygens_on_Si": 0.16, "share_of_its_oxygens_on_Hf": 0.47}, "Zr": {"effective_coordination_number": 5.26, "oxygen_bond_angstrom": 2.065, "share_of_its_oxygens_on_Si": 0.25, "share_of_its_oxygens_on_Hf": 0.6}}, "Si_O_Si_bridges": 44, "oxygens_on_one_Si": 8, "O_O_bonds": 0}, "structure_from_the_learned_potentials": {"cell_angstrom": [10.5, 10.5, 30.0], "elements": "O Si O Si O O O Si Si Si Si O O O O O O O Si O O O O O O O O Si Si O O O Si Si Si Si O O O O O Si O Si Si O O Si O O O Si Si Si O O Si O O O O O O O O O O Si Si O O Si O O O Hf Hf O O O O Hf Hf O O Hf O O O Hf Hf O Hf O O O O O O Hf Hf Hf O Hf Hf O O O O O O O O O Hf Hf Hf O O O O Hf Hf O O O Hf O O Hf O Hf Hf O Hf O O O O Hf O O O O U O O O O O Zr O O O O O U O O O O Zr O O O O U U Zr Zr O O", "tags": "0001110010001000011100110010001011000011000011100001111111001111101111101221112211222212211111211122221112111111111222212222221111212121221222221111111111111111111111111111", "positions_angstrom": [[5.39, 8.342, 5.857], [2.246, 3.444, 5.941], [2.34, 6.485, 7.925], [2.617, 8.854, 11.428], [9.014, 5.897, 10.037], [6.79, 8.292, 12.31], [1.194, 2.421, 5.223], [0.856, 8.887, 6.439], [7.708, 4.993, 10.054], [4.861, 2.137, 6.556], [2.404, 6.354, 6.296], [0.125, 1.775, 7.548], [9.67, 9.623, 10.383], [1.341, 10.381, 6.002], [5.27, 7.155, 8.173], [6.27, 3.005, 6.567], [5.158, 4.375, 8.416], [2.877, 10.471, 11.213], [1.781, 1.193, 11.219], [5.457, 6.228, 13.301], [3.773, 2.955, 5.648], [7.704, 4.504, 8.451], [7.264, 10.276, 10.495], [4.388, 2.796, 12.569], [3.962, 6.274, 5.927], [1.108, 8.76, 8.037], [2.602, 8.2, 9.961], [6.443, 4.4, 7.42], [5.823, 9.786, 6.471], [7.312, 9.922, 5.882], [5.221, 8.689, 10.404], [1.628, 7.661, 5.701], [5.523, 1.869, 11.903], [8.286, 2.706, 12.229], [0.986, 2.712, 8.528], [5.941, 8.342, 9.028], [6.418, 5.698, 6.428], [5.719, 9.681, 8.1], [9.253, 9.606, 13.059], [1.977, 2.575, 12.043], [4.353, 1.982, 8.107], [0.433, 1.247, 6.045], [5.031, 0.62, 5.997], [8.786, 10.09, 6.435], [9.666, 10.484, 11.788], [1.331, 8.356, 12.269], [0.394, 6.744, 14.397], [1.553, 7.498, 8.939], [9.752, 8.802, 6.172], [9.444, 0.815, 5.583], [1.853, 4.984, 5.606], [3.185, 3.646, 11.875], [10.446, 5.181, 10.213], [6.71, 6.648, 12.367], [9.003, 1.438, 11.583], [0.17, 4.846, 11.78], [6.163, 9.517, 11.449], [5.591, 2.312, 10.322], [0.121, 3.906, 9.176], [8.699, 10.322, 8.05], [7.577, 8.181, 9.131], [6.584, 5.894, 10.867], [8.1, 3.752, 11.016], [0.785, 6.484, 9.852], [1.492, 1.669, 9.687], [2.088, 3.343, 7.54], [3.437, 3.715, 10.237], [8.343, 9.601, 9.456], [4.599, 3.096, 9.281], [9.013, 3.309, 13.581], [5.405, 0.251, 12.156], [5.295, 6.881, 6.571], [6.886, 0.739, 17.366], [7.804, 0.549, 24.773], [7.475, 9.299, 22.959], [10.176, 10.299, 17.34], [2.09, 0.577, 19.41], [0.838, 7.528, 21.066], [10.244, 0.554, 24.722], [4.947, 9.306, 22.763], [3.542, 3.99, 20.877], [9.907, 2.322, 20.676], [1.113, 4.049, 23.248], [2.553, 4.048, 24.774], [4.994, 7.554, 24.721], [8.949, 5.799, 24.348], [10.12, 9.081, 15.908], [7.803, 4.049, 24.777], [2.226, 2.299, 22.96], [2.094, 3.92, 19.282], [9.932, 5.834, 20.55], [5.931, 5.693, 19.11], [8.696, 3.023, 15.83], [6.072, 0.577, 21.114], [2.554, 0.548, 24.774], [3.796, 8.176, 12.421], [0.748, 2.176, 19.187], [8.808, 0.526, 20.978], [7.476, 2.301, 22.961], [3.698, 5.799, 24.349], [3.699, 9.298, 24.348], [6.363, 4.051, 23.249], [1.715, 0.196, 17.295], [7.344, 4.042, 19.36], [9.925, 9.354, 20.671], [2.226, 9.299, 22.96], [9.921, 4.71, 15.608], [0.83, 4.142, 20.956], [3.574, 7.584, 20.837], [8.743, 9.652, 18.802], [3.283, 2.252, 19.041], [6.084, 4.023, 21.097], [5.938, 2.351, 19.121], [8.487, 5.743, 19.02], [4.645, 2.305, 20.673], [1.112, 0.549, 23.249], [8.949, 2.3, 24.35], [10.244, 4.055, 24.718], [10.198, 2.306, 22.764], [0.733, 9.358, 19.138], [7.804, 7.549, 24.774], [1.113, 7.55, 23.246], [8.949, 9.299, 24.349], [2.553, 7.548, 24.772], [10.197, 9.308, 22.762], [10.197, 5.808, 22.763], [4.684, 9.284, 20.647], [9.663, 1.504, 16.522], [0.868, 0.514, 21.124], [4.617, 5.743, 20.64], [2.226, 5.798, 22.96], [2.071, 7.526, 19.372], [6.363, 7.549, 23.248], [4.294, 7.879, 15.521], [6.362, 0.549, 23.248], [2.714, 5.725, 15.245], [7.476, 5.798, 22.962], [10.244, 7.554, 24.719], [6.127, 7.519, 21.025], [3.698, 2.298, 24.35], [4.948, 2.305, 22.766], [4.993, 4.053, 24.721], [4.994, 0.551, 24.72], [4.947, 5.808, 22.764], [7.244, 7.507, 19.063], [0.671, 0.442, 12.106], [2.97, 5.104, 12.527], [1.692, 4.185, 17.319], [8.488, 2.277, 19.223], [8.802, 7.634, 20.662], [0.302, 8.72, 14.015], [3.333, 9.266, 18.911], [2.181, 9.083, 14.714], [7.44, 3.675, 17.27], [4.333, 0.262, 16.299], [6.061, 9.337, 19.17], [5.716, 2.117, 16.771], [8.816, 4.11, 20.858], [4.524, 3.394, 16.391], [3.562, 0.497, 20.848], [8.11, 6.158, 13.054], [7.327, 0.611, 19.462], [0.569, 6.072, 18.836], [6.835, 2.282, 12.694], [1.994, 7.616, 17.208], [7.013, 2.204, 15.209], [3.468, 6.784, 13.843], [3.156, 9.264, 16.523], [9.785, 5.283, 13.506], [0.991, 5.752, 16.584], [7.316, 7.583, 17.266], [3.11, 5.763, 19.198]]}, "structure_after_r2SCAN": {"cell_angstrom": [10.5, 10.5, 30.0], "elements": "O Si O Si O O O Si Si Si Si O O O O O O O Si O O O O O O O O Si Si O O O Si Si Si Si O O O O O Si O Si Si O O Si O O O Si Si Si O O Si O O O O O O O O O O Si Si O O Si O O O Hf Hf O O O O Hf Hf O O Hf O O O Hf Hf O Hf O O O O O O Hf Hf Hf O Hf Hf O O O O O O O O O Hf Hf Hf O O O O Hf Hf O O O Hf O O Hf O Hf Hf O Hf O O O O Hf O O O O U O O O O O Zr O O O O O U O O O O Zr O O O O U U Zr Zr O O", "tags": "0001110010001000011100110010001011000011000011100001111111001111101111101221112211222212211111211122221112111111111222212222221111212121221222221111111111111111111111111111", "positions_angstrom": [[5.39, 8.342, 5.857], [2.246, 3.444, 5.941], [2.34, 6.485, 7.925], [2.686, 8.854, 11.35], [9.046, 5.911, 10.02], [6.81, 8.275, 12.312], [1.194, 2.421, 5.223], [0.856, 8.887, 6.439], [7.74, 5.005, 10.03], [4.861, 2.137, 6.556], [2.404, 6.354, 6.296], [0.125, 1.775, 7.548], [9.7, 9.569, 10.341], [1.341, 10.381, 6.002], [5.27, 7.155, 8.173], [6.27, 3.005, 6.567], [5.158, 4.375, 8.416], [2.918, 10.474, 11.166], [1.81, 1.178, 11.201], [5.449, 6.202, 13.219], [3.773, 2.955, 5.648], [7.704, 4.504, 8.451], [7.297, 10.255, 10.507], [4.451, 2.792, 12.547], [3.962, 6.274, 5.927], [1.108, 8.76, 8.037], [2.67, 8.198, 9.893], [6.443, 4.4, 7.42], [5.823, 9.786, 6.471], [7.312, 9.922, 5.882], [5.241, 8.694, 10.407], [1.628, 7.661, 5.701], [5.562, 1.847, 11.864], [8.342, 2.661, 12.131], [0.986, 2.712, 8.528], [5.941, 8.342, 9.028], [6.418, 5.698, 6.428], [5.719, 9.681, 8.1], [9.29, 9.572, 12.998], [2.03, 2.531, 12.066], [4.353, 1.982, 8.107], [0.433, 1.247, 6.045], [5.031, 0.62, 5.997], [8.786, 10.09, 6.435], [9.704, 10.451, 11.725], [1.388, 8.33, 12.162], [0.511, 6.64, 14.241], [1.553, 7.498, 8.939], [9.752, 8.802, 6.172], [9.444, 0.815, 5.583], [1.853, 4.984, 5.606], [3.225, 3.603, 11.853], [10.474, 5.184, 10.193], [6.74, 6.635, 12.334], [9.07, 1.414, 11.464], [0.213, 4.797, 11.741], [6.188, 9.504, 11.456], [5.623, 2.295, 10.292], [0.121, 3.906, 9.176], [8.699, 10.322, 8.05], [7.576, 8.168, 9.122], [6.613, 5.9, 10.834], [8.142, 3.759, 10.978], [0.824, 6.496, 9.896], [1.493, 1.676, 9.69], [2.088, 3.343, 7.54], [3.448, 3.667, 10.223], [8.354, 9.58, 9.44], [4.621, 3.084, 9.267], [9.094, 3.228, 13.484], [5.42, 0.237, 12.157], [5.295, 6.881, 6.571], [6.989, 0.519, 17.166], [7.955, 0.364, 24.555], [7.626, 9.114, 22.741], [10.295, 10.138, 17.183], [2.239, 0.408, 19.229], [0.975, 7.34, 20.86], [10.395, 0.369, 24.504], [5.098, 9.12, 22.545], [3.689, 3.807, 20.654], [10.046, 2.14, 20.463], [1.264, 3.864, 23.03], [2.704, 3.863, 24.557], [5.145, 7.369, 24.503], [9.1, 5.614, 24.13], [10.202, 8.884, 15.802], [7.954, 3.864, 24.559], [2.377, 2.114, 22.742], [2.256, 3.727, 19.07], [10.083, 5.641, 20.347], [6.09, 5.524, 18.9], [8.846, 2.859, 15.664], [6.213, 0.395, 20.893], [2.704, 0.363, 24.556], [3.85, 8.195, 12.362], [0.9, 1.997, 18.986], [8.938, 0.34, 20.767], [7.627, 2.116, 22.743], [3.849, 5.614, 24.131], [3.85, 9.113, 24.13], [6.514, 3.866, 23.031], [1.847, 0.036, 17.099], [7.495, 3.861, 19.145], [10.062, 9.18, 20.475], [2.376, 9.114, 22.742], [10.024, 4.606, 15.504], [0.978, 3.973, 20.731], [3.724, 7.411, 20.64], [8.871, 9.448, 18.612], [3.439, 2.058, 18.825], [6.227, 3.836, 20.876], [6.089, 2.167, 18.904], [8.643, 5.566, 18.814], [4.797, 2.123, 20.464], [1.263, 0.364, 23.031], [9.1, 2.115, 24.132], [10.395, 3.87, 24.5], [10.349, 2.121, 22.546], [0.872, 9.183, 18.941], [7.955, 7.364, 24.556], [1.264, 7.364, 23.028], [9.1, 9.114, 24.131], [2.704, 7.363, 24.554], [10.348, 9.123, 22.544], [10.348, 5.623, 22.545], [4.839, 9.112, 20.443], [9.802, 1.325, 16.331], [1.003, 0.333, 20.911], [4.766, 5.562, 20.427], [2.377, 5.613, 22.742], [2.222, 7.354, 19.196], [6.514, 7.364, 23.03], [4.417, 7.769, 15.37], [6.513, 0.364, 23.03], [2.826, 5.643, 15.115], [7.627, 5.613, 22.744], [10.395, 7.369, 24.501], [6.27, 7.337, 20.806], [3.849, 2.113, 24.132], [5.099, 2.12, 22.548], [5.144, 3.868, 24.503], [5.145, 0.366, 24.502], [5.098, 5.623, 22.546], [7.414, 7.327, 18.869], [0.704, 0.41, 12.082], [3.006, 5.075, 12.462], [1.838, 4.008, 17.119], [8.641, 2.088, 19.01], [8.937, 7.448, 20.462], [0.337, 8.618, 13.89], [3.478, 9.11, 18.734], [2.268, 8.861, 14.591], [7.579, 3.492, 17.081], [4.418, 0.128, 16.064], [6.203, 9.144, 18.957], [5.838, 1.912, 16.56], [8.961, 3.925, 20.649], [4.696, 3.208, 16.132], [3.702, 0.321, 20.662], [8.133, 6.137, 13.028], [7.46, 0.431, 19.24], [0.713, 5.923, 18.621], [6.901, 2.238, 12.611], [2.144, 7.476, 17.049], [7.187, 2.008, 15.048], [3.475, 6.758, 13.72], [3.28, 9.124, 16.379], [9.805, 5.217, 13.441], [1.113, 5.593, 16.443], [7.462, 7.386, 17.078], [3.256, 5.593, 18.995]]}, "run_times": ["melt and quench of 2 cells with the learned potential PET-MAD, 64 runs (172 atoms): 4,223 to 6,069 s each on 4 vCPUs (AMD EPYC).", "r²SCAN relaxation, 127 runs (172 atoms): 439 to 5,403 s each on 16 vCPUs (AMD EPYC, Intel Xeon).", "HSE06 single point, 4 runs (172 atoms): 706 to 1,193 s each on 16 vCPUs (AMD EPYC, Intel Xeon)."]}